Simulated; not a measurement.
{"material": "amorphous SiO₂/largely crystalline HfO₂ with an oxide layer of 75% Al and 25% Pb", "family": "dipole layers between amorphous silica and largely crystalline hafnia", "design": {"dopant": "Pb", "codopant": "Al", "share": 75}, "added_cations_1e14_per_cm2": {"Al": 5.44, "Pb": 1.81}, "method": "Learned potentials made this structure. NEP89 quenched the two films, and PET-MAD relaxed them, and then, with every mass set to 25 u, melted the middle of the stack at 5000 K, held it at 3200 K for 4.5 ps, cooled it to 1400 K in 9 ps and then to 100 K, and relaxed it. r²SCAN at 500 eV (PAW, Γ point, dipole correction) then relaxed it for up to 12 steps, towards 0.12 eV/Å. Atoms tagged 0 stayed where the potentials put them, and those tagged 2 moved as one body. The undoped stacks' and crystalline oxides' values were calculated beforehand in the DFT code, with the same PAW files. A threshold shift is the vacuum step of a blank, which is the same stack with a layer of HfO₂, less this stack's.", "check_against_measurements": "This method missed its check: for six elements, differences between mean shifts were 0.32 V off, where 0.25 was allowed and predicting no change gives 0.44. That supports a large change's direction, and not its size. The other quantities are unchecked. Measured with Al alone, in other stacks: +40 mV for each 10¹⁴/cm² (Suarez-Segovia et al., IEEE Electron Device Letters), and +0.12 V for 0.56 nm of its oxide (Zheng et al., IEEE Transactions on Electron Devices, 2022). No measured shift was compared for Pb.", "limits": "There is no silicon channel, gate metal or fixed charge, and the layer was put at the interface by hand. The potentials have no explicit long-range electrostatics. PET-MAD's energies favour large dipoles more than r²SCAN's do, so it probably exaggerates differences between layers. The slab's free faces can set its gap. The melt's height is fixed by an assumed volume for each oxide, which the added thickness mostly repeats.", "note": "This is one small glass. Its step scatters from glass to glass by 0.6 to 1.2 V, depending on the layer, so only the mean of many is a prediction. A state's shares are as the DFT code divides it among the atoms, and another division would give other shares.", "zero_of_the_shifts": "The blank only adds HfO₂ to HfO₂, which should shift nothing, yet its vacuum step lies 0.26 ± 0.05 V from that of the stack with no layer, for an unknown cause. So the zero of these shifts is unsure by about that much, and those from the blank were mostly more negative than the measured ones. This layer's mean shift is negative from the blank and positive from the stack with no layer, so the calculation doesn't show which way it moves a threshold.", "threshold_shift_of_all_cells_V": {"mean": -0.208, "standard_error": 0.081, "cells": 128, "mean_from_the_stack_with_no_layer": 0.057}, "r2SCAN": {"vacuum_step_hafnia_less_silica_eV": -1.252, "slab_gap_eV": 3.36, "highest_filled_state_shares": {"Si": 0.0, "O": 0.93, "Hf": 0.0, "Al": 0.04, "Pb": 0.01}, "lowest_empty_state_shares": {"Si": 0.0, "O": 0.42, "Hf": 0.58, "Al": 0.0, "Pb": 0.0}, "threshold_shift_V": 0.092, "largest_force_left_eV_per_angstrom": 0.072, "dopants": {"Al": {"effective_coordination_number": 4.17, "oxygen_bond_angstrom": 1.794, "share_of_its_oxygens_on_Si": 0.28, "share_of_its_oxygens_on_Hf": 0.56}, "Pb": {"effective_coordination_number": 2.94, "oxygen_bond_angstrom": 2.304, "share_of_its_oxygens_on_Si": 0.33, "share_of_its_oxygens_on_Hf": 0.5}}, "Si_O_Si_bridges": 43, "oxygens_on_one_Si": 10, "O_O_bonds": 0}, "structure_from_the_learned_potentials": {"cell_angstrom": [10.5, 10.5, 29.0], "elements": "Si Si O O Si O Si O Si Si O O O O O O Si O O Si O O Si O O O O O Si O O O O Si O O Si Si O O Si O Si Si O O Si Si O O O O O O Si O O O O O O O Si O O Si O Si Si O O Si O O O O O O Hf O Hf O O O Hf O O O O O O O Hf O O Hf O O O Hf O Hf Hf Hf Hf O Hf O Hf Hf O Hf O O O O O Hf O O Hf Hf O O Hf Hf O O O O O O O O O Hf Hf O O O Hf O Hf Hf O O O O O O O Al O O Pb Al Pb O Al Al Al Al O", "tags": "0101000011100001110111100100111111100110000111000101011000111001111011102221111221112111112212221111212212212112212121122121211112111222112111121111111111111111111", "positions_angstrom": [[4.026, 0.804, 6.14], [4.263, 6.285, 13.534], [7.85, 9.579, 5.294], [7.914, 6.793, 9.856], [6.425, 9.243, 6.052], [7.815, 1.216, 8.508], [9.622, 6.257, 5.97], [5.628, 2.714, 8.788], [4.322, 7.876, 10.875], [2.563, 1.868, 12.746], [1.759, 5.853, 11.357], [0.784, 2.546, 5.45], [5.471, 4.987, 5.501], [0.204, 5.222, 5.269], [9.85, 6.064, 7.588], [5.355, 7.574, 9.622], [6.733, 1.822, 9.618], [1.446, 10.092, 9.58], [6.724, 6.075, 7.562], [6.459, 6.452, 9.138], [0.586, 4.308, 9.81], [3.422, 4.161, 10.077], [1.944, 4.328, 10.802], [9.876, 7.841, 5.623], [8.093, 5.905, 5.46], [4.591, 7.654, 14.409], [2.8, 4.302, 5.389], [1.184, 4.244, 7.462], [8.826, 8.018, 10.581], [2.383, 1.947, 14.352], [1.46, 6.514, 8.824], [2.105, 1.823, 9.559], [7.979, 2.242, 15.244], [4.706, 4.059, 9.096], [5.843, 5.063, 9.718], [3.598, 0.368, 7.674], [8.024, 10.09, 8.418], [1.448, 7.092, 10.335], [4.587, 9.315, 11.547], [4.524, 2.376, 5.984], [1.084, 0.961, 5.753], [5.212, 10.276, 5.668], [9.383, 9.387, 5.864], [9.12, 2.334, 11.54], [9.449, 5.961, 13.54], [5.87, 0.733, 10.458], [1.238, 4.073, 5.85], [2.177, 0.593, 8.463], [4.113, 4.438, 7.641], [1.296, 1.355, 17.287], [6.049, 7.687, 5.654], [2.774, 7.998, 10.441], [2.629, 0.649, 5.272], [8.345, 9.387, 9.841], [9.357, 1.893, 14.511], [6.734, 9.429, 7.654], [9.28, 9.691, 7.469], [1.032, 0.646, 7.34], [7.67, 2.512, 10.753], [2.041, 3.248, 12.021], [10.44, 7.72, 10.518], [10.432, 10.447, 5.171], [4.257, 4.004, 6.084], [9.504, 3.824, 11.917], [4.523, 6.689, 11.977], [1.11, 0.886, 10.55], [10.103, 1.457, 10.565], [0.467, 5.274, 8.482], [5.203, 0.276, 11.872], [8.425, 8.041, 12.12], [4.104, 1.408, 12.375], [6.55, 6.152, 5.967], [5.451, 9.941, 23.017], [7.916, 8.522, 21.674], [2.901, 10.064, 23.13], [9.018, 0.009, 19.625], [10.442, 0.866, 15.176], [0.211, 1.371, 21.133], [0.073, 1.383, 18.918], [10.424, 10.092, 23.173], [9.752, 1.518, 22.82], [6.077, 4.626, 17.089], [0.168, 8.424, 21.088], [2.83, 5.679, 13.896], [9.519, 4.855, 22.687], [10.19, 8.64, 14.522], [7.46, 10.007, 15.853], [7.42, 7.515, 14.54], [8.076, 4.891, 15.586], [0.218, 4.95, 21.122], [3.012, 6.722, 23.058], [7.94, 4.67, 21.503], [5.239, 1.733, 19.059], [0.516, 3.181, 22.967], [8.385, 6.548, 23.148], [6.672, 10.126, 21.447], [6.225, 0.024, 13.095], [6.806, 3.073, 19.233], [5.418, 4.986, 21.129], [2.995, 5.036, 18.13], [5.48, 1.466, 21.211], [5.644, 8.131, 18.812], [4.155, 8.404, 22.568], [1.845, 3.177, 21.441], [6.246, 9.228, 14.594], [2.668, 8.431, 21.154], [1.557, 10.128, 21.524], [3.802, 8.968, 18.143], [4.207, 1.218, 22.821], [7.776, 0.045, 17.712], [9.865, 9.516, 17.327], [9.578, 8.197, 22.725], [0.325, 6.607, 23.029], [5.382, 8.414, 20.898], [2.746, 4.969, 21.213], [10.344, 3.247, 14.864], [5.733, 1.908, 23.829], [5.879, 4.839, 19.15], [6.181, 10.342, 19.336], [8.603, 3.127, 23.529], [6.881, 6.496, 21.63], [10.339, 5.078, 19.11], [7.991, 1.038, 22.099], [0.995, 3.198, 19.432], [4.275, 5.105, 22.722], [6.433, 6.054, 15.607], [9.062, 1.52, 12.961], [8.993, 1.694, 17.714], [9.445, 6.736, 19.487], [3.432, 3.182, 22.891], [3.804, 1.081, 17.84], [1.602, 6.062, 19.084], [4.164, 3.586, 19.0], [5.504, 6.934, 23.004], [2.685, 1.313, 21.299], [1.639, 6.632, 21.46], [7.706, 3.233, 17.001], [6.357, 1.562, 17.326], [5.964, 4.46, 23.509], [4.412, 6.272, 18.784], [3.651, 8.288, 16.262], [6.809, 6.564, 19.608], [9.587, 8.663, 19.095], [6.793, 2.975, 22.589], [4.597, 9.961, 15.487], [2.266, 3.83, 16.383], [3.086, 6.322, 16.518], [0.452, 5.753, 15.871], [1.925, 9.418, 16.38], [1.631, 0.709, 12.065], [9.086, 4.247, 17.938], [9.733, 4.985, 14.963], [5.437, 5.271, 14.081], [1.365, 10.24, 19.337], [7.838, 5.179, 12.172], [1.28, 2.339, 15.746], [4.643, 1.69, 15.662], [7.669, 8.59, 18.424], [0.212, 9.668, 15.763], [2.462, 10.411, 17.865], [9.062, 7.664, 13.736], [2.059, 5.369, 15.42], [5.677, 7.618, 16.77]]}, "structure_after_r2SCAN": {"cell_angstrom": [10.5, 10.5, 29.0], "elements": "Si Si O O Si O Si O Si Si O O O O O O Si O O Si O O Si O O O O O Si O O O O Si O O Si Si O O Si O Si Si O O Si Si O O O O O O Si O O O O O O O Si O O Si O Si Si O O Si O O O O O O Hf O Hf O O O Hf O O O O O O O Hf O O Hf O O O Hf O Hf Hf Hf Hf O Hf O Hf Hf O Hf O O O O O Hf O O Hf Hf O O Hf Hf O O O O O O O O O Hf Hf O O O Hf O Hf Hf O O O O O O O Al O O Pb Al Pb O Al Al Al Al O", "tags": "0101000011100001110111100100111111100110000111000101011000111001111011102221111221112111112212221111212212212112212121122121211112111222112111121111111111111111111", "positions_angstrom": [[4.026, 0.804, 6.14], [4.34, 6.405, 13.476], [7.85, 9.579, 5.294], [7.914, 6.829, 9.85], [6.425, 9.243, 6.052], [7.815, 1.216, 8.508], [9.622, 6.257, 5.97], [5.628, 2.714, 8.788], [4.342, 7.942, 10.816], [2.592, 1.927, 12.71], [1.774, 5.898, 11.33], [0.784, 2.546, 5.45], [5.471, 4.987, 5.501], [0.204, 5.222, 5.269], [9.85, 6.064, 7.588], [5.367, 7.62, 9.565], [6.747, 1.838, 9.602], [1.44, 10.113, 9.592], [6.724, 6.075, 7.562], [6.463, 6.474, 9.129], [0.591, 4.324, 9.814], [3.436, 4.186, 10.072], [1.96, 4.374, 10.784], [9.876, 7.841, 5.623], [8.093, 5.905, 5.46], [4.697, 7.769, 14.353], [2.8, 4.302, 5.389], [1.184, 4.244, 7.462], [8.841, 8.053, 10.556], [2.45, 2.057, 14.316], [1.472, 6.513, 8.801], [2.126, 1.842, 9.539], [8.032, 2.484, 15.158], [4.718, 4.068, 9.092], [5.845, 5.087, 9.711], [3.598, 0.368, 7.674], [8.024, 10.09, 8.418], [1.463, 7.125, 10.297], [4.574, 9.375, 11.513], [4.524, 2.376, 5.984], [1.084, 0.961, 5.753], [5.212, 10.276, 5.668], [9.383, 9.387, 5.864], [9.132, 2.403, 11.504], [9.519, 6.114, 13.442], [5.88, 0.739, 10.407], [1.238, 4.073, 5.85], [2.177, 0.593, 8.463], [4.113, 4.438, 7.641], [1.365, 1.602, 17.204], [6.049, 7.687, 5.654], [2.792, 8.028, 10.382], [2.629, 0.649, 5.272], [8.356, 9.422, 9.838], [9.409, 2.085, 14.452], [6.734, 9.429, 7.654], [9.28, 9.691, 7.469], [1.032, 0.646, 7.34], [7.674, 2.543, 10.732], [2.048, 3.3, 12.002], [10.448, 7.737, 10.48], [10.432, 10.447, 5.171], [4.257, 4.004, 6.084], [9.501, 3.899, 11.881], [4.589, 6.77, 11.916], [1.122, 0.929, 10.539], [10.122, 1.517, 10.544], [0.467, 5.274, 8.482], [5.213, 0.326, 11.822], [8.443, 8.15, 12.087], [4.126, 1.467, 12.32], [6.55, 6.152, 5.967], [5.491, 10.268, 22.911], [7.957, 8.848, 21.569], [2.941, 10.391, 23.024], [9.097, 0.296, 19.517], [10.489, 1.067, 15.123], [0.249, 1.712, 21.024], [0.148, 1.681, 18.819], [10.464, 10.419, 23.067], [9.793, 1.844, 22.714], [6.13, 4.896, 17.01], [0.207, 8.735, 20.984], [2.897, 5.824, 13.824], [9.56, 5.182, 22.582], [10.258, 8.825, 14.434], [7.508, 10.275, 15.779], [7.527, 7.707, 14.517], [8.124, 5.115, 15.487], [0.272, 5.249, 21.026], [3.052, 7.049, 22.952], [7.981, 4.996, 21.398], [5.276, 2.022, 18.952], [0.556, 3.508, 22.861], [8.426, 6.874, 23.042], [6.712, 10.453, 21.341], [6.282, 0.122, 13.009], [6.843, 3.351, 19.153], [5.46, 5.298, 21.03], [3.017, 5.307, 18.054], [5.52, 1.792, 21.106], [5.684, 8.408, 18.709], [4.196, 8.731, 22.463], [1.886, 3.504, 21.335], [6.336, 9.402, 14.557], [2.708, 8.758, 21.048], [1.597, 10.454, 21.418], [3.847, 9.237, 18.029], [4.248, 1.544, 22.715], [7.835, 0.347, 17.63], [9.928, 9.748, 17.241], [9.618, 8.523, 22.619], [0.366, 6.934, 22.923], [5.419, 8.729, 20.794], [2.786, 5.296, 21.108], [10.405, 3.442, 14.784], [5.773, 2.235, 23.723], [5.921, 5.12, 19.06], [6.237, 10.653, 19.245], [8.643, 3.454, 23.423], [6.922, 6.823, 21.525], [10.377, 5.385, 19.019], [8.031, 1.364, 21.994], [1.059, 3.523, 19.302], [4.315, 5.432, 22.617], [6.469, 6.281, 15.528], [9.103, 1.61, 12.933], [9.067, 1.982, 17.612], [9.453, 7.008, 19.465], [3.472, 3.508, 22.786], [3.882, 1.337, 17.701], [1.631, 6.389, 18.975], [4.205, 3.863, 18.909], [5.544, 7.26, 22.899], [2.726, 1.64, 21.194], [1.679, 6.958, 21.354], [7.767, 3.509, 16.907], [6.419, 1.851, 17.234], [6.004, 4.787, 23.403], [4.443, 6.546, 18.674], [3.692, 8.522, 16.163], [6.837, 6.853, 19.501], [9.598, 8.924, 19.011], [6.833, 3.301, 22.484], [4.638, 10.153, 15.338], [2.324, 4.046, 16.295], [3.123, 6.556, 16.416], [0.502, 5.964, 15.787], [1.977, 9.659, 16.28], [1.647, 0.767, 12.057], [9.117, 4.542, 17.868], [9.791, 5.178, 14.885], [5.515, 5.396, 14.024], [1.461, 10.56, 19.256], [7.848, 5.256, 12.17], [1.347, 2.554, 15.667], [4.731, 1.898, 15.518], [7.7, 8.886, 18.339], [0.259, 9.871, 15.673], [2.528, 10.675, 17.757], [9.141, 7.814, 13.671], [2.109, 5.566, 15.341], [5.736, 7.898, 16.671]]}, "run_times": ["melt and quench of 2 cells with the learned potential PET-MAD, 64 runs (163 atoms): 2,264 to 5,360 s each on 4 vCPUs (AMD EPYC, Intel Xeon).", "r²SCAN relaxation, 128 runs (163 atoms): 98 to 851 s each on 16 vCPUs (AMD EPYC, Intel Xeon).", "HSE06 single point, 4 runs (163 atoms): 408 to 839 s each on 16 vCPUs (AMD EPYC, Intel Xeon)."]}